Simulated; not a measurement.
{"formula": "LuCu6O8Br", "space_group": "Fm-3m", "property": "electric field gradients and quadrupole couplings", "method": {"name": "r²SCAN", "program": "dft", "known_error": "In our tests on 74 crystals, none a known magnet or with a U, 83 quadrupole couplings lay typically 10% from the measured ones, but small ones can be far off, and in four salts with nearly degenerate d orbitals Fe's Mössbauer splittings were mostly 1.6 to 3 times too large."}, "notes": ["The gradients are for atoms at rest. Vzz is the tensor's principal value of largest size. A coupling is the size of eQVzz/h, for the isotope's tabulated quadrupole moment Q (Stone, IAEA, INDC(NDS)-0833, 2021).", "Spin–orbit coupling is left out, which can move the gradients at and beside Lu. In our tests it moved some heavy elements' by next to nothing, and Bi's in Bi₂Se₃ by over half.", "The remaining notes are on the crystal's structure and ground state.", "Without a U, r²SCAN can turn an insulating oxide or halide with moments into a metal.", "r²SCAN can give a metal moments that are too large, or that the real one lacks, and can choose the wrong order."], "caution": "Some of these results are doubtful; see the notes after them.", "structure": {"cell": {"a": 9.16}, "sites": [["Lu", "4a", 0, 0, 0], ["Cu", "24d", 0, 0.25, 0.25], ["Br", "4b", 0.5, 0.5, 0.5], ["O", "32f", 0.1434, 0.1434, 0.1434]], "relaxed_in": "r²SCAN", "starting_structure": "a guess, made by putting other elements into another crystal's structure, and relaxing or resizing it with learned potentials"}, "values": {"sites": {"Lu": {"Vzz_1e21_V_per_m2": 2.34, "asymmetry": 0.55, "isotope": "175Lu", "quadrupole_coupling_size_MHz": 198, "highest_NQR_line_MHz": 41.0}, "Cu": {"Vzz_1e21_V_per_m2": -6.73, "asymmetry": 0.11, "Vzz_axis": "along ⟨110⟩", "isotope": "63Cu", "quadrupole_coupling_size_MHz": 35.8, "highest_NQR_line_MHz": 17.9}, "Br": {"Vzz_1e21_V_per_m2": 1.12, "asymmetry": 0.91, "isotope": "79Br", "quadrupole_coupling_size_MHz": 8.37, "highest_NQR_line_MHz": 4.73}, "O": {"Vzz_1e21_V_per_m2": -11.4, "asymmetry": 0.29, "isotope": "17O", "quadrupole_coupling_size_MHz": 7.08, "highest_NQR_line_MHz": 2.09}}}, "ground_state": {"method": "r²SCAN", "program": "dft", "energy_above_hull_meV_per_atom": 0, "magnetic_order": "ferrimagnetic"}, "notes_on_the_results": {"notes": ["Among the atoms of Cu, Vzz lies along 6 different directions.", "By Löwdin's projections, Cu's d orbitals hold 9.25 electrons, and dxy + dx²−y² − (dxz + dyz)/2 − dz² is −0.58, with z along the axis of Vzz. These counts move charge from anions to cations, so they compare only between sites with like neighbours, and to about 0.03 electron. A positive imbalance makes Vzz more positive, but uneven p orbitals, which aren't counted, often outweigh it.", "At Lu, Br and O, a coarser mesh of k-points may change the gradient by up to a quarter, or by 0.04 × 10²¹ V/m² where it is small.", "The gradients are those of the magnetic state, whose order, uneven filling of the orbitals or slight distortion can give a site a gradient or an asymmetry that the structure's symmetry forbids. Where it makes a site's atoms differ, the largest is given. Vzz runs from −6.73 to −3.39 at Cu. An NQR line leaves out the hyperfine field of that order, which would split it.", "Where the asymmetry is near 1, Vzz's sign and axis say little.", "The remaining notes are on the crystal's structure and ground state.", "In its magnetic order, a distortion strains the crystal by up to 0.3% and shifts atoms by up to 0.03 Å, which is averaged out in the structure that is given."]}, "run_times": {"this_property": ["r²SCAN single point with electric field gradients, 2 runs (16 atoms, spin-polarised): 69 s (8×8×8 k-mesh) and 1.9 min (10×10×10 k-mesh) on 16 vCPUs (Intel Xeon).", "r²SCAN single point (16 atoms, 8×8×8 k-mesh, spin-polarised): 93 s on 16 vCPUs (Intel Xeon).", "Together these used 73 vCPU-minutes."]}}